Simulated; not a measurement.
{"material": "amorphous As₁₆Ge₉Se₄₆Te₂₉", "family": "selector and phase-change alloys", "design": {"base": "Se", "second": "Ge", "second_percent": 9, "third": "As", "third_percent": 16, "fourth": "Te", "fourth_percent": 29}, "nominal_atomic_percent": {"As": 16.0, "Ge": 9.0, "Se": 46.0, "Te": 29.0}, "method": "One cell of this glass, which learned potentials quenched from the melt and DFT then relaxed. One cell's values scatter about the glass's. The melts were cooled under a load, which was chosen to bring six trial glasses near their measured densities. So fast a quench leaves more disorder than a real glass has, and the composition may really crystallise or unmix. VASP then calculated the cells in r²SCAN+rVV10 at one k-point, without spin. A cell counts as relaxed if no force is over 0.15 eV/Å. A learned potential proposes how the ions follow a strain or a field, and directions in which it slides are pinned. That can leave one cell's modulus a fifth too high. The moduli are Voigt's averages, an upper bound. Neighbours are counted within 0.4 Å of the sum of their covalent radii but not across four-membered rings, and their means are over the atoms. The mean bond length averages each kind of bond's median. The formation energy is from the elements' crystals and molecules, whose runs had their own cutoff and k-meshes, with no correction. The electrons' responses are plain r²SCAN's. The spectrum is of independent electrons on a finer mesh, with the empty bands raised by HSE06's shift. Tauc's line is fitted where α is 100,000 to 400,000 per cm. The index is at 1550 nm, from that spectrum alone. The index leaves out the defects' absorption, below the Tauc gap or under 0.25 eV in r²SCAN. A nearly gapless cell's index can be a fifth from the others'.", "check_against_measurements": {"summary": "Against measurements on chalcogenide films and glasses, this method's mean error, and its root-mean-square error in a change, were: density 3% low and 4% (32 cases, and 1 with no value); Young's modulus 14% low and 20% (32 cases); index 7% high and 11% (18 cases); dielectric constant κ 4% high and 24% (8 cases, and 2 with no value); Tauc gap 22% low and 29% (27 cases). Over amorphous materials of all sorts, they were 1% high and 2% for 50 bond lengths, and 1% high and 13% for 53 coordination numbers. Between like materials the Tauc gap did no better than predicting no change. There were too few cases to judge dielectric constant κ. No formation energy or thermal conductivity was compared.", "properties": {"density": {"bar": "met", "least_change_taken_as_resolved": "10%"}, "Young's modulus": {"bar": "missed, with an error in a change of 20%, against a bar of 13% and 44% for predicting no change", "least_change_taken_as_resolved": "22%"}, "refractive index": {"bar": "missed, with an error in a change of 11%, against a bar of 3.5% and 22% for predicting no change", "least_change_taken_as_resolved": "13%"}, "mean bond length": {"bar": "missed, with an error in a change of 2.7% among films, against a bar of 2% and 22% for predicting no change", "least_change_taken_as_resolved": "4%"}, "mean coordination number": {"bar": "missed, with an error in a change of 13% (15% among films), against a bar of 10% and 69% for predicting no change", "least_change_taken_as_resolved": "17%"}}, "failed": {"Tauc gap, between like materials": "an error in a change of 29%, against a bar of 9% and 24% for predicting no change"}}, "atoms_in_the_cell": {"As": 16, "Ge": 9, "Se": 46, "Te": 29}, "density_g_per_cm3": 4.795, "youngs_modulus_gpa": 17.268, "mean_coordination": 2.34, "mean_bond_length_angstrom": 2.508, "formation_energy_ev_per_atom": -0.028, "static_dielectric_constant": 16.128, "refractive_index": 3.252, "tauc_gap_ev": 1.162, "bulk_modulus_gpa": 13.819, "shear_modulus_gpa": 6.684, "electronic_dielectric_constant": 10.515, "hse06_gap_between_levels_at_gamma_ev": 0.85, "failures": [], "structure_from_the_learned_potential": {"cubic_cell_side_angstrom": 14.592, "positions_angstrom": {"As": [[4.921, 7.637, 1.541], [3.212, 10.723, 0.709], [1.026, 11.948, 12.146], [0.685, 2.587, 12.447], [4.965, 2.158, 14.11], [10.364, 12.401, 13.293], [12.137, 13.531, 5.623], [11.344, 4.435, 12.757], [9.287, 12.181, 5.568], [2.918, 0.188, 6.018], [6.76, 1.301, 10.863], [11.861, 7.195, 2.522], [11.526, 10.275, 4.038], [3.14, 3.69, 8.849], [11.787, 10.366, 10.89], [3.859, 12.148, 4.06]], "Ge": [[8.183, 10.119, 11.773], [3.181, 8.694, 7.268], [5.822, 8.198, 9.697], [8.56, 6.372, 11.325], [6.361, 10.212, 6.661], [11.195, 1.228, 13.16], [1.313, 1.077, 0.775], [0.035, 9.979, 8.892], [13.329, 13.092, 0.195]], "Se": [[5.001, 14.192, 5.013], [8.227, 11.405, 13.792], [4.045, 7.505, 5.381], [6.364, 9.658, 4.341], [1.36, 9.895, 10.872], [10.853, 2.653, 0.322], [8.914, 4.449, 12.596], [3.308, 11.493, 13.016], [0.847, 8.743, 7.025], [7.246, 2.28, 0.351], [7.203, 8.264, 7.764], [11.971, 5.923, 10.697], [14.197, 12.145, 8.053], [5.512, 13.918, 11.365], [11.086, 12.854, 0.975], [5.268, 2.945, 11.844], [5.489, 9.833, 0.654], [10.012, 6.517, 9.478], [7.508, 12.223, 7.139], [11.96, 4.611, 4.007], [12.859, 8.311, 4.425], [9.078, 6.69, 5.068], [14.216, 11.034, 13.922], [0.438, 6.147, 11.949], [9.519, 7.677, 2.997], [14.576, 2.955, 0.157], [10.448, 10.207, 6.229], [13.284, 11.916, 4.207], [1.864, 1.657, 9.195], [6.301, 6.119, 10.691], [9.572, 10.889, 10.027], [13.204, 14.542, 12.924], [5.935, 10.162, 11.003], [2.765, 9.553, 3.756], [11.597, 9.159, 0.998], [0.032, 14.03, 1.939], [4.192, 10.858, 7.363], [8.743, 8.129, 12.908], [3.754, 12.889, 1.775], [9.366, 14.44, 12.588], [1.791, 12.884, 5.099], [12.505, 8.953, 9.096], [11.664, 2.579, 11.267], [8.576, 4.493, 4.433], [3.549, 7.638, 9.356], [5.791, 6.104, 14.402]], "Te": [[7.86, 3.665, 8.492], [5.933, 1.575, 8.388], [2.436, 4.583, 12.275], [13.144, 1.414, 8.41], [5.763, 14.21, 13.874], [3.158, 1.609, 2.559], [2.283, 0.568, 12.997], [12.48, 5.043, 6.404], [3.291, 14.159, 8.644], [9.642, 2.485, 6.762], [12.897, 12.725, 10.17], [3.586, 3.507, 6.2], [0.72, 4.7, 8.974], [14.104, 0.728, 5.878], [7.597, 13.617, 2.245], [8.247, 11.1, 3.252], [11.803, 7.683, 13.477], [6.075, 4.682, 3.675], [0.098, 4.46, 3.119], [14.072, 6.341, 14.38], [8.398, 0.657, 4.369], [11.145, 0.837, 4.031], [2.584, 7.444, 0.331], [7.483, 4.741, 1.196], [0.625, 4.755, 6.002], [1.032, 8.246, 2.506], [5.382, 5.58, 6.673], [10.59, 0.372, 8.318], [2.885, 4.351, 2.303]]}}, "structure_relaxed_by_dft": {"cubic_cell_side_angstrom": 14.707, "positions_angstrom": {"As": [[5.035, 7.938, 1.642], [3.198, 10.98, 0.674], [1.093, 12.093, 12.138], [0.785, 2.518, 12.442], [5.01, 2.026, 14.412], [10.425, 12.428, 13.099], [12.046, 13.739, 5.579], [11.536, 4.44, 12.943], [9.309, 12.158, 5.706], [2.804, 0.177, 6.093], [6.863, 1.44, 11.161], [12.08, 7.431, 2.506], [11.576, 10.388, 4.236], [3.135, 3.626, 9.071], [11.83, 10.419, 10.895], [3.939, 12.383, 3.992]], "Ge": [[8.239, 10.16, 11.742], [3.224, 8.625, 7.38], [5.908, 8.129, 9.793], [8.754, 6.421, 11.48], [6.38, 10.184, 6.786], [11.27, 1.194, 13.039], [1.032, 1.179, 0.838], [0.104, 10.03, 8.928], [13.355, 13.25, 14.695]], "Se": [[4.833, 14.573, 4.839], [8.277, 11.538, 13.703], [4.036, 7.43, 5.484], [6.433, 9.523, 4.484], [1.525, 10.066, 10.849], [10.86, 2.407, 0.214], [9.116, 4.577, 12.889], [3.366, 11.668, 13.063], [0.893, 8.67, 7.132], [7.35, 2.4, 0.32], [7.296, 8.259, 7.864], [12.153, 6.12, 11.052], [14.235, 12.12, 7.992], [5.699, 14.108, 11.533], [11.084, 12.956, 0.654], [5.172, 2.931, 12.206], [5.51, 10.116, 0.669], [10.255, 6.458, 9.658], [7.419, 12.284, 7.141], [12.404, 4.663, 4.033], [13.008, 8.496, 4.491], [9.24, 6.439, 4.959], [14.409, 11.222, 13.962], [0.515, 6.256, 12.274], [9.695, 7.643, 3.001], [14.602, 3.053, 14.656], [10.565, 10.276, 6.463], [13.293, 12.082, 4.314], [1.938, 1.512, 9.354], [6.494, 6.08, 10.824], [9.614, 10.902, 9.963], [13.336, 14.679, 12.82], [5.954, 10.097, 11.112], [2.923, 9.669, 3.774], [11.835, 9.397, 1.112], [14.379, 14.237, 1.89], [4.2, 10.808, 7.462], [8.987, 8.271, 12.942], [3.533, 13.14, 1.716], [9.582, 14.481, 12.18], [1.853, 12.897, 5.128], [12.715, 8.946, 9.22], [11.731, 2.724, 11.28], [8.385, 4.366, 4.299], [3.632, 7.543, 9.455], [5.905, 6.477, 14.519]], "Te": [[8.043, 3.802, 8.522], [6.145, 1.736, 8.659], [2.469, 4.586, 12.328], [13.296, 1.488, 8.462], [6.13, 14.298, 14.034], [2.37, 1.992, 2.947], [2.311, 0.567, 13.351], [12.683, 5.192, 6.529], [3.429, 14.251, 8.647], [9.706, 2.594, 6.664], [13.086, 12.725, 10.177], [3.655, 3.404, 6.437], [0.783, 4.795, 9.113], [14.132, 0.629, 5.917], [7.28, 13.482, 2.592], [8.23, 11.005, 3.397], [12.055, 7.89, 13.68], [5.818, 4.782, 3.521], [0.106, 4.231, 3.214], [14.225, 6.421, 0.001], [8.341, 0.528, 4.548], [10.957, 0.615, 3.718], [2.674, 7.418, 0.542], [7.43, 4.88, 1.209], [0.689, 4.606, 6.282], [1.043, 8.563, 2.5], [5.422, 5.523, 6.71], [10.713, 0.589, 8.328], [3.048, 4.523, 1.805]]}}, "run_times": ["melt and quench on a learned NEP in LAMMPS, and an anneal on PET-MAD-S 1.6, 6 runs (100 atoms): 951 to 1,105 s each on 4 vCPUs (AMD EPYC).", "r²SCAN+rVV10 relaxation in VASP, 6 runs (100 atoms): 941 to 2,467 s each on 16 vCPUs (AMD EPYC, Intel Xeon).", "r²SCAN response to a field in VASP, with no result, 2 runs: 71 to 138 s each on 16 vCPUs (AMD EPYC, Intel Xeon).", "r²SCAN+rVV10 elastic constants in VASP, 6 runs (100 atoms): 638 to 1,170 s each on 16 vCPUs (AMD EPYC, Intel Xeon).", "HSE06 levels in VASP, 4 runs (100 atoms): 174 to 357 s each on 16 vCPUs (AMD EPYC).", "r²SCAN optical spectrum in VASP, 4 runs (100 atoms): 460 to 1,349 s each on 16 vCPUs (AMD EPYC, Intel Xeon).", "r²SCAN response to a field in VASP, 2 runs (100 atoms): 3,323 to 3,594 s each on 16 vCPUs (AMD EPYC).", "r²SCAN+rVV10 force constants in VASP, 2 runs (100 atoms): 645 to 959 s each on 16 vCPUs (AMD EPYC, Intel Xeon)."]}